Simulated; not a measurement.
{"formula": "InGa7As8", "space_group": "F-43m", "property": "surface energy and band edges", "of": {"face": "(1 0 0)", "termination": "half a plane of Ga, with 4 As at 1.40 Å beneath it as cut"}, "method": {"name": "r²SCAN on a slab, with HSE06 for the band edges that are marked so", "program": "dft", "known_error": "In our tests on ten faces, ionisation energies were on average 0.4 eV off in HSE06 and 0.8 in r²SCAN, and up to 1.1 and 1.7 too low (MgO), and seven faces' affinities 0.3 and 0.4 eV off on average, and up to 0.9 and 1.2; the surface energy is untested."}, "notes": ["The cut leaves half of one plane on each side, and a face that ends in a whole plane can have very different values.", "The cut breaks 12.2 Ga–As (2.45 to 2.48 Å) bonds per nm², for the two new faces together.", "The slab is bare and stoichiometric. A learned potential (PET-OMat) chose its cut and starting positions, from which r²SCAN relaxed it, with its middle held. A reconstruction may have been missed."], "caution": "Some of these results are doubtful; see the notes after them.", "structure": {"cell": {"a": 11.448}, "sites": [["In", "4a", 0, 0, 0], ["Ga", "4b", 0.5, 0.5, 0.5], ["Ga", "24g", 0.0001, 0.25, 0.25], ["As", "16e", 0.1298, 0.1298, 0.1298], ["As", "16e", 0.625, 0.625, 0.625]], "relaxed_in": "r²SCAN", "starting_structure": "an ordered model of a disordered alloy, made by putting other elements into a structure from the Materials Project or the Crystallography Open Database and relaxing it with the learned potential PET-OMat", "slab": {"atoms": 48, "thickness_A": 17.2, "surface_cell": {"a": 8.09, "b": 8.09, "gamma": 90.0}}}, "values": {"surface_energy_J_per_m2": 0.89, "ionisation_energy_eV": 4.8, "electron_affinity_eV": 4.12, "ionisation_energy_hse06_eV": 4.95, "electron_affinity_hse06_eV": 3.9, "gap_at_face_eV": 0.68, "tensile_surface_stress_averaged_over_directions_N_per_m": 0.1, "outer_atoms_move_out_from_slab_middle_A": {"Ga": -1.16}}, "ground_state": {"method": "r²SCAN", "program": "dft", "energy_above_hull_meV_per_atom": 14, "magnetic_order": "none"}, "notes_on_the_results": {"notes": ["Relaxing moves Ga atoms by up to 1.2 Å, so the values are of a face that has rearranged, and may no longer end as it was cut.", "The remaining notes are on the crystal's structure and ground state.", "At its size, the gap in r²SCAN is typically 20 to 40% too narrow, by our tests, and can be under half the real one."]}, "run_times": {"this_property": ["The learned potential PET-OMat, first guess at the structure, which DFT may not use (16 atoms): 10 s on 4 vCPUs (AMD EPYC).", "The learned potential PET-OMat, screening and relaxations of candidate slabs, 4 runs (at most 128 atoms): from 40 s (1 face) to 3.7 min (7 faces) on 16 vCPUs, summing to 8.0 min.", "r²SCAN single point, 14 runs: from 21 s (32 atoms, 16 k-points, cell with vacuum) to 11 min (160 atoms, 16 k-points, cell with vacuum) on 16 vCPUs (AMD EPYC), summing to 35 min.", "r²SCAN single point, 7 runs: from 29 s (32 atoms, 4 k-points, cell with vacuum) to 3.1 min (16 atoms, 490 k-points) on 4 vCPUs (AMD EPYC), summing to 8.4 min.", "r²SCAN relaxation in a fixed cell, 4 runs (cell with vacuum): from 17 s (32 atoms, 9 k-points, 4 steps) to 1.9 min (80 atoms, 6 k-points, 5 steps) on 16 vCPUs (AMD EPYC), summing to 3.6 min.", "r²SCAN single point with band energies, 2 runs (cell with vacuum): 44 s (48 atoms, 16 k-points, bands at 11 k-points) and 3.8 min (80 atoms, 12 k-points, bands at 14 k-points) on 16 vCPUs (AMD EPYC).", "r²SCAN single point with band energies (16 atoms, 4×4×4 k-mesh, bands at 1 k-point): 16 s on 4 vCPUs (AMD EPYC).", "HSE06 single point (16 atoms, 4×4×4 k-mesh): 41 s on 16 vCPUs (AMD EPYC).", "HSE06 single point, 2 runs (4 k-points, cell with vacuum): 7.5 min (32 atoms) and 37 min (48 atoms) on 16 vCPUs (AMD EPYC).", "Together these used 26 vCPU-hours.", "These runs were for 5 cuts of its faces together."]}}